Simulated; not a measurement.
{"formula": "Gd2O3", "space_group": "Ia-3", "property": "a calculation that gave no result", "of": {"calculation": "magnetocrystalline anisotropy", "settings": {"functional": "r2SCAN", "self-consistent": true}}, "method": {"name": "magnetocrystalline anisotropy, for the crystal as relaxed in r²SCAN", "program": "dft"}, "notes": ["The remaining notes are on the crystal's structure and ground state.", "The gap in r²SCAN is typically 20 to 30% too narrow, by our tests.", "r²SCAN can choose the wrong magnetic order, or give one to a crystal that really has none."], "caution": "The crystal's structure or ground state is in some doubt; see the notes after the results.", "structure": {"cell": {"a": 10.801}, "sites": [["Gd", "8a", 0, 0, 0], ["Gd", "24d", 0.2814, 0, 0.25], ["O", "48e", 0.0993, 0.1408, 0.6293]], "relaxed_in": "r²SCAN", "starting_structure": "a measured one from the Crystallography Open Database"}, "ground_state": {"method": "r²SCAN", "program": "dft", "energy_above_hull_meV_per_atom": 0, "magnetic_order": "ferrimagnetic", "kind_of_order_is_decided_in_this_method": false}, "notes_on_the_results": {"notes": ["The anisotropy is not settled, since the spins' response to spin–orbit coupling comes out unstable. An unstable response may be the method's fault, or the calculated collinear order may be no minimum.", "The remaining notes are on the crystal's structure and ground state.", "The magnetic order is undecided, since the lowest states are too close to rank with confidence. Its opposed Gd moments are equal, as in an antiferromagnet, and it counts as ferrimagnetic only because no symmetry relates their sites."]}, "run_times": {"this_calculation": ["r²SCAN single point with force-theorem magnetic anisotropy, stopped by an error, 3 runs (40 atoms, 3×3×3 k-mesh, spin-polarised): 2.3 to 4.4 min each on 16 vCPUs, summing to 9.9 min."]}}